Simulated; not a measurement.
{"material": "amorphous ZrO₂", "defect": "Ba in place of Zr", "method": "These results are calculated by density functional theory, in the hybrid HSE06 unless a key names another functional. The film is modelled by 6 periodic cells, with no surface, which were chosen from 12 for a low energy and a wide gap. First the learned potential PET-MAD-S 1.6 quenched them from the melt at about 70 K/ps, with springs to keep hot anions from pairing. r²SCAN then aged each by keeping whichever of over 100 local disturbances lowered it, and r²SCAN+rVV10 relaxed it to zero stress. Plain r²SCAN then relaxed its atoms once more. Each site is a random Zr atom of a cell. The film only relaxes about the defect, and isn't melted or annealed with it, so an impurity that was there during growth may be bonded otherwise. Our plane-wave PAW DFT code relaxed each charge at fixed volume and spin, first in r²SCAN (500 eV) from distorted starts and from the neighbouring charges' structures, and then in HSE06 (450 eV) from the best of those, at Γ. Spin–orbit coupling and zero-point motion are left out. Charged cells have Kumagai and Oba's correction, and vertical levels that of Gake et al., both in our own code, with the film's dielectric constants from perturbation theory in r²SCAN, at Γ in one to three of its cells.", "known_error": "In our tests, mostly on vacancies, H and main-group guests in oxides and nitrides, a site's thermodynamic level in HSE06 moved by 0.05 eV in VASP at the same structures (root mean square), by 0.2 in a cell four times as large, and by 0.2 with 60% more starts, which moved a mean of six sites by 0.1. Most hardly moved, and a few by 1 eV or more. Those starts moved HSE06's vertical levels by 0.4 eV, and formation energies in both HSE06 and r²SCAN by 0.2, apart from two sites in Si₃N₄. Where we compared them, HSE06's gaps of such cells lay from about 1.5 eV under measured ones (SiO₂ and AlN) to about 1 over (Nb₂O₅), so whether a level near an edge is in a real film's gap isn't settled.", "check_against_measurements": "In HSE06, eleven vertical levels in amorphous oxides were 0.9 eV from measured absorption, photoemission and detrapping energies (root mean square), which misses our bar of 0.6, though an absorption also has the attraction that these leave out. The error in a change was 1.2 eV, against 2.1 for predicting none. HSE06's thermodynamic levels in two silicate glasses failed against redox potentials in melts: under 80% of pairs were in order, and changes were worse than predicting none. A melt compensates each charge and these cells don't, and the errors follow the defect's charge, by about 1 eV for each unit.", "definitions": "A level is the Fermi level at which two relaxed charges are equal in energy, whatever barrier lies between them. A vertical level keeps the atoms of its first charge, and has no attraction between electron and hole. Each method's edges are its own highest filled and lowest empty levels of the same cell with nothing added. They can be tail states, and they and the film's own traps can lie on the miscoordinated atoms that a fast quench leaves. U is the level at which a charge gains an electron less that at which it loses one. It is given only at sites where every carrier is on or beside the defect, and the spin on the Ba changes in both steps with no bond between anions made or broken, so its mean needn't be the difference of the mean levels. A carrier counts as spread if under about half of it lies in a sphere of 15 atoms' volume. So small a cell can't hold a shallow, hydrogen-like state. A state with no unpaired electron is spin-restricted. Each method has its own state of each charge, which is the lowest that it found, except that one with a spread carrier has to be 0.7 eV lower to count, and one with a carrier trapped elsewhere 0.5 eV. Charges that weren't tried can be lower, as the film itself can trap further carriers. A bond is any contact within 0.45 Å of the covalent radii's sum that no third atom bridges at over 80°. Formation energies have the Fermi level at the method's own valence edge, and exchange atoms with bcc Ba and ω-Zr. They leave out what the glass itself gained, where undoing the defect shows a gain. If the Ba held all the change, its formal valence would be the charge plus 4. An atom's spin or share is that in its Voronoi cell.", "charges_tried": ["0", "−1", "−2"], "site": "3 of 6", "place_angstrom": [8.96, -0.27, 1.03], "bonds_of_the_Zr_that_was_there_in_r2scan": "O at 2.02, O at 2.04, O at 2.09, O at 2.10, O at 2.16, O at 2.19 Å", "the_host_cells_atoms_by_number_of_bonds_in_r2scan": {"O": {"2": 2, "3": 44, "4": 26}, "Zr": {"5": 1, "6": 14, "7": 17, "8": 4}}, "structure_before_relaxing_made_from_the_r2scan_host": {"lattice_angstrom": [[10.934, -0.122, 0.162], [-0.114, 11.28, 0.072], [0.161, 0.07, 10.862]], "positions_angstrom": {"O1": [3.13, 9.31, 3.2], "O2": [2.6, 5.38, 9.8], "O3": [5.47, 4.79, 5.38], "O4": [10.8, 6.61, 10.31], "O5": [4.55, 7.03, 3.26], "O6": [2.62, 10.76, 8.12], "O7": [4.6, 0.75, 9.43], "O8": [3.43, 4.46, 2.07], "O9": [6.38, 7.21, 7.99], "O10": [10.29, 1.44, 11.53], "O11": [7.09, 6.42, 3.68], "O12": [6.81, 1.28, 4.74], "O13": [9.45, -0.11, 6.65], "O14": [0.7, 9.49, 3.93], "O15": [7.52, 9.7, 7.96], "O16": [8.4, 7.69, 9.93], "O17": [2.09, 2.19, 8.44], "O18": [2.09, 0.56, 2.9], "O19": [9.95, 2.79, 7.47], "O20": [8.09, 10.7, 4.19], "O21": [4.83, 9.09, 8.9], "O22": [7.8, 10.85, 10.19], "O23": [1.36, 7.56, 6.01], "O24": [4.35, 2.72, 0.36], "O25": [3.5, 4.63, 7.32], "O26": [9.49, 7.07, 3.08], "O27": [10.01, 9.75, 10.71], "O28": [7.24, 2.45, 10.12], "O29": [2.85, 8.97, 0.73], "O30": [9.56, 6.37, 6.43], "O31": [8.59, 5.69, 1.14], "O32": [11.3, 3.45, 9.98], "O33": [6.01, 9.33, 2.89], "O34": [0.92, 5.54, 1.14], "O35": [10.4, 11.09, 2.65], "O36": [4.42, 11.37, 4.52], "O37": [10.81, 5.21, 4.39], "O38": [1.76, 3.09, 3.58], "O39": [4.76, 0.81, 1.92], "O40": [8.69, 3.93, 5.16], "O41": [4.44, 7.04, 6.27], "O42": [0.84, 10.7, 6.16], "O43": [-0.87, 3.77, 2.12], "O44": [10.79, 1.36, 4.8], "O45": [3.03, 5.32, 4.55], "O46": [4.48, 3.01, 3.83], "O47": [6.97, 3.86, 3.37], "O48": [7.43, 1.69, 7.17], "O49": [7.08, 4.29, 7.31], "O50": [3.61, 6.7, 0.73], "O51": [1.58, 7.08, 3.39], "O52": [0.49, 8.33, 1.2], "O53": [8.52, -2.15, 1.88], "O54": [2.6, 1.38, 5.91], "O55": [9.32, 8.7, 5.12], "O56": [7.27, 0.68, 1.59], "O57": [3.28, 9.25, 5.98], "O58": [-0.09, 0.63, 8.6], "O59": [2.0, -0.06, 10.96], "O60": [5.85, 5.12, 1.22], "O61": [8.75, 4.98, 9.45], "O62": [4.89, 2.57, 6.55], "O63": [2.16, 8.43, 9.18], "O64": [5.61, 5.13, 9.49], "O65": [1.75, 2.48, 11.95], "O66": [5.15, 10.12, 0.27], "O67": [11.18, 5.35, 8.0], "O68": [6.61, 9.12, 5.47], "O69": [5.36, 10.92, 7.0], "O70": [6.27, 7.72, 11.27], "O71": [10.48, 8.63, 8.12], "O72": [1.26, 3.57, 6.27], "Zr73": [6.75, 3.14, 5.47], "Zr74": [9.7, 6.71, 8.46], "Zr75": [10.09, 10.6, 4.74], "Zr76": [8.11, 3.04, 8.47], "Zr77": [9.52, 7.8, 0.93], "Zr78": [0.22, 1.96, 2.57], "Zr79": [1.01, 1.56, 10.16], "Zr80": [1.61, 5.07, 3.0], "Zr81": [6.15, 0.06, 3.25], "Zr82": [0.53, 1.47, 6.7], "Zr83": [10.26, 4.59, 0.39], "Zr84": [1.49, 9.95, 1.99], "Zr85": [1.77, 4.26, 8.33], "Zr86": [3.31, 3.48, 5.48], "Zr87": [4.24, 4.82, 10.97], "Zr88": [5.41, 5.53, 7.36], "Zr89": [6.99, 5.89, -0.26], "Zr90": [7.69, 8.39, 3.82], "Zr91": [8.64, 5.02, 3.35], "Zr92": [4.13, 0.97, 7.46], "Zr93": [3.44, 10.21, 9.93], "Zr94": [5.26, 5.06, 3.3], "Zr95": [5.36, 8.72, 6.94], "Zr96": [4.59, 8.38, 1.72], "Zr97": [3.38, 2.28, 2.22], "Zr98": [1.96, 7.23, 10.82], "Zr99": [10.34, 4.45, 6.24], "Zr100": [7.32, 11.15, 6.26], "Zr101": [2.62, 10.86, 4.73], "Zr102": [10.79, 7.36, 4.73], "Zr103": [9.37, 10.25, 8.75], "Zr104": [3.12, 7.51, 4.69], "Zr105": [1.57, 9.12, 7.35], "Zr106": [6.62, 9.15, 9.83], "Zr107": [5.93, 1.19, 10.98], "Ba108": [8.96, -0.27, 1.03]}}, "gap_in_hse06_ev": 5.15, "gap_in_r2scan_ev": 3.99, "levels": [{"charges": "0/−1", "above_valence_edge_in_hse06_ev": 2.23, "below_conduction_edge_in_hse06_ev": 2.92, "above_valence_edge_in_r2scan_ev": 1.23, "notes_on_hse06": ["Here the spin changes on the atoms beside the Ba, and hardly on the Ba itself."]}, {"charges": "−1/−2", "above_valence_edge_in_hse06_ev": 1.69, "below_conduction_edge_in_hse06_ev": 3.45, "above_valence_edge_in_r2scan_ev": 0.92, "notes_on_hse06": ["Here the spin changes on the atoms beside the Ba, and hardly on the Ba itself."]}, {"charges": "0/−2", "above_valence_edge_in_hse06_ev": 1.96, "below_conduction_edge_in_hse06_ev": 3.19, "above_valence_edge_in_r2scan_ev": 1.08}], "vertical_levels": [{"from_charge": "−1", "to_charge": "−2", "above_valence_edge_in_hse06_ev": 3.52, "below_conduction_edge_in_hse06_ev": 1.63}], "states_in_hse06": [{"charge": "0", "unpaired_electrons": 0, "carriers": "on or beside the defect", "lowest_of_the_charges_tried_at_fermi_levels": "below 1.96 eV", "formation_energy_in_r2scan_ev": 6.78, "bonds_of_the_added_Ba": "O at 2.38, O at 2.46, O at 2.46, O at 2.61, O at 2.81, O at 3.06, O at 3.09 Å", "new_bonds_between_anions": ["O22–O27 at 1.45 Å"], "other_minima": [{"uncorrected_energy_over_this_in_hse06_ev": 0.47, "unpaired_electrons": 0}, {"uncorrected_energy_over_this_in_hse06_ev": 0.97, "unpaired_electrons": 2}], "unpaired_electrons_tried_in_either_method": [0, 2], "starts": {"HSE06": 4, "r²SCAN": 24}, "largest_force_ev_per_angstrom": 0.015, "relaxed_positions_of_atoms_that_moved_over_0.15_angstrom": {"O2": [2.79, 5.69, 9.66], "O7": [4.34, 0.84, 9.37], "O10": [10.07, 2.32, 10.74], "O13": [9.38, -0.2, 6.52], "O16": [8.32, 7.41, 9.95], "O18": [2.08, 0.61, 3.06], "O22": [8.42, 10.03, 10.21], "O24": [4.19, 2.79, 0.34], "O27": [9.75, 9.55, 10.53], "O28": [7.23, 1.89, 9.89], "O31": [8.65, 5.54, 1.21], "O32": [12.04, 3.7, 10.23], "O33": [5.97, 9.46, 2.78], "O34": [0.78, 5.57, 1.19], "O35": [10.54, 11.31, 2.7], "O39": [4.32, 0.59, 1.78], "O43": [-0.94, 3.62, 2.22], "O44": [10.79, 1.37, 4.99], "O48": [7.54, 1.7, 7.03], "O50": [3.43, 6.71, 0.93], "O52": [0.45, 8.49, 1.14], "O53": [8.44, -2.43, 1.83], "O56": [6.68, 1.28, 1.74], "O59": [1.86, -0.02, 10.89], "O61": [8.79, 4.74, 9.6], "O63": [2.06, 8.54, 9.23], "O65": [1.58, 2.37, 12.09], "O66": [5.38, 10.25, -0.02], "O70": [6.11, 7.61, 11.22], "O71": [10.48, 8.5, 8.03], "Zr76": [8.2, 2.9, 8.51], "Zr77": [9.54, 7.59, 1.08], "Zr78": [0.29, 2.07, 2.93], "Zr79": [1.0, 1.72, 10.12], "Zr81": [5.89, 0.16, 3.18], "Zr83": [10.24, 4.24, 0.37], "Zr85": [1.9, 4.35, 8.3], "Zr89": [7.03, 5.74, -0.15], "Zr103": [9.45, 10.16, 8.42], "Zr106": [6.59, 8.88, 9.71], "Zr107": [5.64, 1.26, 10.96], "Ba108": [8.74, 0.27, 1.11]}}, {"charge": "−1", "unpaired_electrons": 1, "carriers": "on or beside the defect", "formation_energy_in_r2scan_ev": 8.01, "correction_included_in_hse06_ev": 0.01, "bonds_of_the_added_Ba": "O at 2.38, O at 2.44, O at 2.48, O at 2.66, O at 2.73, O at 2.76, O at 3.11 Å", "atoms_with_most_spin": [{"atom": "O27", "spin": 0.83, "from_the_added_atom_angstrom": 2.8, "bonds": "Zr at 2.20, Zr at 2.25, Ba at 2.76 Å"}, {"atom": "O22", "spin": 0.14, "from_the_added_atom_angstrom": 2.4, "bonds": "Zr at 2.01, Zr at 2.02, Ba at 2.44 Å"}], "other_minima": [{"uncorrected_energy_over_this_in_hse06_ev": 0.13, "unpaired_electrons": 1, "carriers": "some trapped elsewhere in the film"}, {"uncorrected_energy_over_this_in_hse06_ev": 0.33, "unpaired_electrons": 1}], "unpaired_electrons_tried_in_either_method": [1], "starts": {"HSE06": 3, "r²SCAN": 17}, "largest_force_ev_per_angstrom": 0.04, "relaxed_positions_of_atoms_that_moved_over_0.15_angstrom": {"O2": [2.79, 5.69, 9.66], "O7": [4.38, 0.82, 9.34], "O10": [10.02, 2.37, 10.68], "O15": [7.48, 9.54, 7.79], "O16": [8.34, 7.5, 9.95], "O17": [1.95, 2.22, 8.37], "O18": [2.07, 0.64, 3.08], "O22": [7.97, 10.46, 10.0], "O24": [4.16, 2.79, 0.35], "O27": [10.0, 9.51, 10.56], "O28": [7.1, 2.11, 9.93], "O32": [12.03, 3.72, 10.23], "O33": [5.98, 9.49, 2.76], "O35": [10.56, 11.32, 2.72], "O36": [4.35, 11.45, 4.68], "O38": [1.8, 3.2, 3.68], "O39": [4.33, 0.66, 1.86], "O43": [-0.97, 3.64, 2.2], "O44": [10.77, 1.4, 5.0], "O45": [3.17, 5.36, 4.51], "O48": [7.55, 1.7, 7.06], "O50": [3.46, 6.73, 0.9], "O53": [8.43, -2.39, 1.79], "O56": [6.72, 1.19, 1.71], "O59": [1.87, 0.01, 10.9], "O61": [8.78, 4.81, 9.56], "O65": [1.53, 2.38, 12.09], "O66": [5.17, 10.21, 0.1], "O68": [6.52, 9.21, 5.31], "O70": [6.13, 7.67, 11.21], "Zr77": [9.54, 7.65, 1.02], "Zr78": [0.26, 2.09, 2.93], "Zr79": [0.96, 1.75, 10.11], "Zr81": [5.89, 0.16, 3.21], "Zr83": [10.22, 4.29, 0.35], "Zr85": [1.88, 4.36, 8.3], "Zr103": [9.36, 10.16, 8.56], "Zr106": [6.59, 9.02, 9.74], "Zr107": [5.61, 1.26, 10.98], "Ba108": [8.79, 0.21, 1.06]}}, {"charge": "−2", "unpaired_electrons": 0, "lowest_of_the_charges_tried_at_fermi_levels": "above 1.96 eV", "formation_energy_in_r2scan_ev": 8.93, "correction_included_in_hse06_ev": 0.15, "bonds_of_the_added_Ba": "O at 2.38, O at 2.48, O at 2.48, O at 2.67, O at 2.67, O at 2.68, O at 3.23 Å", "other_minima": [{"uncorrected_energy_over_this_in_hse06_ev": 0.09, "unpaired_electrons": 0}], "unpaired_electrons_tried_in_either_method": [0], "starts": {"HSE06": 3, "r²SCAN": 11}, "largest_force_ev_per_angstrom": 0.018, "relaxed_positions_of_atoms_that_moved_over_0.15_angstrom": {"O2": [2.81, 5.67, 9.66], "O7": [4.42, 0.79, 9.35], "O10": [10.01, 2.42, 10.67], "O15": [7.51, 9.49, 7.8], "O16": [8.34, 7.53, 9.89], "O18": [2.1, 0.63, 3.08], "O22": [7.72, 10.7, 9.91], "O24": [4.18, 2.76, 0.35], "O26": [9.49, 6.97, 3.23], "O27": [9.99, 9.51, 10.5], "O28": [7.04, 2.28, 9.98], "O32": [12.03, 3.72, 10.23], "O33": [6.0, 9.45, 2.78], "O35": [10.57, 11.32, 2.76], "O36": [4.39, 11.42, 4.66], "O38": [1.82, 3.18, 3.69], "O39": [4.41, 0.68, 1.89], "O43": [-0.94, 3.66, 2.2], "O44": [10.78, 1.41, 5.02], "O45": [3.17, 5.35, 4.52], "O48": [7.56, 1.69, 7.1], "O50": [3.51, 6.73, 0.87], "O53": [8.49, -2.34, 1.86], "O56": [6.81, 1.08, 1.68], "O61": [8.8, 4.85, 9.53], "O65": [1.54, 2.38, 12.1], "O68": [6.55, 9.18, 5.33], "Zr76": [8.18, 2.94, 8.56], "Zr78": [0.27, 2.09, 2.94], "Zr79": [0.96, 1.77, 10.13], "Zr81": [5.98, 0.13, 3.23], "Zr82": [0.6, 1.44, 6.84], "Zr83": [10.22, 4.34, 0.36], "Zr85": [1.89, 4.36, 8.3], "Zr107": [5.66, 1.22, 10.98], "Ba108": [8.88, 0.16, 0.98]}}]}